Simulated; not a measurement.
{"formula": "Y3Mg3PtSi2", "space_group": "P-62m", "property": "optical response and colour of a metal", "method": {"name": "r²SCAN", "program": "dft", "known_error": "In our tests on 21 metals, its reflectance near 633 nm missed the measured one by 4 percentage points in the median, but by 19 to 28 in copper, TiN and AuAl₂, and in an earlier test by 38 in VN."}, "notes": ["The spectrum is that of independent particles, without local fields or spin–orbit coupling. The free electrons' damping isn't calculated, but taken as 0.1 eV. The transitions between bands are smeared by 0.1 eV, and their lifetimes, which would smooth peaks and dips, are left out.", "A reflectance is a flat surface's at normal incidence, and the colour is that of its mirror reflection in daylight. They and ε are means over polarisations. The film is free-standing and has that mean ε, and the sunlight is AM1.5G. The sphere is far smaller than the wavelength, and a value for a range is a mean over photon energy. The dip is the lowest clear local minimum from 390 to 750 nm, and its place is only rough.", "The lowest plasmon is taken as the first energy at which ε₁ rises through zero with an ε₂ under 2, or under 5 if that zero is sharp. The strongest peak of energy loss can lie far higher. Over 8 eV ε₁ often grazes zero, so the plasmon can be many eV wide, and another zero could have counted. Its energy hasn't been tested against measurement."], "values": {"unscreened_plasma_energy_of_free_electrons_eV": 2.46, "least_unscreened_plasma_energy_over_polarisations_eV": 1.84, "polarisation_of_plasmon_and_onset": "along c", "lowest_plasmon_eV": 14.25, "interband_onset_eV": null, "reflectance_percent": {"450 nm": 52, "550 nm": 45, "633 nm": 53, "650 nm": 54}, "permittivity_at_633_nm": {"ε1": 0.36, "ε2": 21}, "dip_in_reflectance": {"wavelength_nm": 520, "reflectance_percent": 43}, "interband_ε2": {"0.5 eV": 27, "0.75 eV": 28, "1 eV": 28, "1.25 eV": 18, "1.5 eV": 19, "2 eV": 19, "3 eV": 13, "5 eV": 7.3}, "colour_CIELAB": {"L*": 74, "a*": 8, "b*": -5, "C*": 9}, "sunlight_absorbed_by_an_opaque_piece_percent": 49, "daylight_through_a_10_nm_film_percent": 28, "width_of_hyperbolic_range_eV": 0.0, "absorption_of_a_small_sphere_in_water_um2_per_um3": {"400 to 700 nm": 15, "700 to 1350 nm": 5.4}, "mean_interband_ε2_from_800_to_2500_nm": 24}, "structure": {"cell": {"a": 7.231, "c": 4.249}, "sites": [["Y", "3f", 0.4148, 0, 0], ["Mg", "3g", 0.7597, 0, 0.5], ["Pt", "1a", 0, 0, 0], ["Si", "2d", "1/3", "2/3", 0.5]], "relaxed_in": "r²SCAN", "starting_structure": "a guess, made by putting other elements into another crystal's structure, and relaxing or resizing it with learned potentials"}, "ground_state": {"method": "r²SCAN", "program": "dft", "energy_above_hull_meV_per_atom": 0, "magnetic_order": "none"}, "notes_on_the_results": {"notes": ["The free electrons' plasma energy is 2.46 eV (1.8 across c and 3.4 along c). The plasmon is given for light polarised along c, where the crystal conducts best. That polarisation's ε₁ first rises through zero at 0.79 eV, but with an ε₂ of 22 that is too damped to count as a plasmon. The lowest zero that is sharp, or has little loss, is the plasmon at 14.25 eV.", "Up to 8 eV, the mean ε₂ of the transitions between bands has local peaks of 30 at 0.9 eV, 24 at 1.8 eV and 19 at 2.6 eV. For light polarised along c, the ε₂ of the transitions between bands is already over 1 at 0.3 eV, the lowest energy that is looked at, so no onset is given. A clear window, in which it stays under 1 just above the plasmon, is looked for only where the plasmon lies under 5 eV.", "At 633 nm, by axis, ε is 0.02 + 25i across c and 1.0 + 12i along c. Depending on the polarisation, it reflects 57% across c and 43% along c, a contrast of 14 points.", "The absorption of a small sphere of it in water has no strong, clear peak between 0.5 and 5 eV, but rises to 72 μm² per μm³ by 5 eV. The sphere's plasmon needs ε₁ near −3.5 and a small ε₂.", "From 3.41 eV to 4.03 eV, ε₁ is negative for one polarisation and positive for another, and that is the widest of several such stretches. But to count as hyperbolic it has to be larger in size than ε₂ in both, and no such range is 0.05 eV wide. Within that stretch it comes nearest at 3.69 eV, where ε is −1.4 + 11i across c and 1.3 + 10i along c."]}, "run_times": {"this_property": ["r²SCAN single point with independent-particle optics (9 atoms, 360 k-points, 75 empty bands, k·p interpolation between the k-points): 10 min on 4 vCPUs (AMD EPYC)."]}}